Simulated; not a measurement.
{"formula": "Ag2GeSbSe4", "space_group": "Pmn2_1", "property": "plasma frequency and Fermi velocity", "method": {"name": "r²SCAN+rVV10", "program": "The DFT code and BoltzTraP2 26.3.1", "known_error": "In our tests on 28 metals, its plasma frequencies missed the measured ones by 13% in the median and were mostly too high, most of all in the magnets Fe and FeSn, at 1.7 and 2.6 times the measured."}, "notes": ["BoltzTraP2 interpolated the bands from 1872 irreducible k-points. The sums over the Fermi surface are at 300 K, without spin–orbit coupling. The plasma frequency is Drude's, unscreened. All electrons are taken to have one mean free path λ, which isn't calculated. Correlations that make electrons heavier are left out."], "caution": "The crystal's structure or ground state is in some doubt; see the notes after the results.", "values": {"plasma_frequency_eV": 3.6, "rms_fermi_velocity_1e5_m_per_s": 5.1, "resistivity_times_mean_free_path_1e-16_ohm_m2": 20.3, "lowest_plasma_frequency_eV": 3.35, "highest_plasma_frequency_eV": 4.06, "resistivity_times_mean_free_path_along_best_axis_1e-16_ohm_m2": 17.4, "resistivity_times_mean_free_path_along_worst_axis_1e-16_ohm_m2": 22.5}, "structure": {"cell": {"a": 11.143, "b": 5.631, "c": 5.659}, "sites": [["Ag", "4b", 0.25, 0.252, 0], ["Ge", "2a", 0, 0.26, 0.5085], ["Sb", "2a", 0, 0.753, 1.0015], ["Se", "2a", 0, 0.239, 0.9664], ["Se", "2a", 0, 0.724, 0.4802], ["Se", "4b", 0.2469, 0.2468, 0.4928]], "relaxed_in": "r²SCAN+rVV10", "starting_structure": "a calculated one from the Alexandria database"}, "ground_state": {"method": "r²SCAN+rVV10", "program": "dft", "energy_above_hull_meV_per_atom": 80, "magnetic_order": "none"}, "notes_on_the_results": {"notes": ["The plasma frequency is 4.06 eV along a, 3.35 along c and 3.35 along b, with a root mean square of 3.60. On their own k-mesh, these sums have 0.42 states per eV and atom at the Fermi level.", "The resistivity times λ is 17.4 × 10⁻¹⁶ Ω m² along a, 22.0 along c and 22.5 along b, with a harmonic mean of 20.3.", "The remaining notes are on the crystal's structure and ground state.", "The crystal's relaxation moved far from the starting structure.", "Started from a learned potential's guess instead, DFT relaxes the crystal into another form, with space group Pmn2_1 and 25.08 Å³ per atom, which is 4 meV per atom lower."]}, "run_times": {"this_property": ["r²SCAN+rVV10 single point with band energies, 11 runs (16 atoms, 144 k-points): from 23 s (bands at 50 k-points) to 2.0 min (bands at 720 k-points) on 16 vCPUs (AMD EPYC), summing to 14 min.", "BoltzTraP2, band interpolation and Boltzmann transport, 5 runs (16 atoms, 10 bands): from 6 s (50 irreducible k-points) to 28 s (1,872 irreducible k-points) on 4 vCPUs (AMD EPYC), summing to 58 s.", "Together these used 3.7 vCPU-hours."]}}